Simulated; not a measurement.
{"formula": "Fe2IrPd", "space_group": "P4/mmm", "property": "plasma frequency and Fermi velocity", "method": {"name": "r²SCAN", "program": "The DFT code and BoltzTraP2 26.3.1", "known_error": "In our tests on 28 metals, its plasma frequencies missed the measured ones by 13% in the median and were mostly too high, most of all in the magnets Fe and FeSn, at 1.7 and 2.6 times the measured."}, "notes": ["BoltzTraP2 interpolated the bands from 192 irreducible k-points. The sums over the Fermi surface are at 300 K, without spin–orbit coupling. The plasma frequency is Drude's, unscreened. All electrons are taken to have one mean free path λ, which isn't calculated. Correlations that make electrons heavier are left out.", "These are the figures of the magnetic order that is given, and can change much with that order.", "The remaining notes are on the crystal's structure and ground state.", "r²SCAN puts the magnetic metals Cr, Fe and Co too low in energy beside many of their compounds, so one that has been made can seem unstable, most of all where that element is among its competing phases.", "r²SCAN can give a metal moments that are too large, or that the real one lacks, and can choose the wrong order."], "structure": {"cell": {"a": 2.793, "c": 6.956}, "sites": [["Fe", "2g", 0, 0, 0.2414], ["Ir", "1c", 0.5, 0.5, 0], ["Pd", "1d", 0.5, 0.5, 0.5]], "relaxed_in": "r²SCAN", "starting_structure": "a calculated one from the Alexandria database"}, "values": {"plasma_frequency_eV": 4.06, "rms_fermi_velocity_1e5_m_per_s": 3.58, "resistivity_times_mean_free_path_1e-16_ohm_m2": 11.8, "lowest_plasma_frequency_eV": 3.22, "highest_plasma_frequency_eV": 5.36, "resistivity_times_mean_free_path_along_best_axis_1e-16_ohm_m2": 6.37, "resistivity_times_mean_free_path_along_worst_axis_1e-16_ohm_m2": 20.4}, "ground_state": {"method": "r²SCAN", "program": "dft", "energy_above_hull_meV_per_atom": 13, "magnetic_order": "antiferromagnetic"}, "notes_on_the_results": {"notes": ["The plasma frequency is 3.22 eV in the ab plane and 5.36 along c, with a root mean square of 4.06. On their own k-mesh, these sums have 0.67 states per eV and atom at the Fermi level.", "The resistivity times λ is 20.4 × 10⁻¹⁶ Ω m² in the ab plane and 6.37 along c, with a harmonic mean of 11.8."]}, "run_times": {"this_property": ["r²SCAN single point with band energies, 3 runs (8 atoms, 810 k-points, spin-polarised): from 11 s (bands at 75 k-points) to 22 s (bands at 320 k-points) on 16 vCPUs (AMD EPYC), summing to 50 s.", "BoltzTraP2, band interpolation and Boltzmann transport, 2 runs (8 atoms, 14 bands): 10 s (75 irreducible k-points) and 11 s (192 irreducible k-points) on 4 vCPUs (AMD EPYC).", "Together these used 15 vCPU-minutes."]}}